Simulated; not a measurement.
{"material": "amorphous Ta₆₁Zr₃₉ oxide", "nominal_atomic_percent": {"O": 69.74, "Ta": 18.46, "Zr": 11.8}, "how_its_cells_were_made": "The learned potential PET-MAD-S 1.6 cooled 6 melts of about 98 atoms (starting temperature 4100 to 4500 K) at 91 to 99 K/ps, with its pressure corrected to DFT's, to 45% of their starting temperature, and then to 300 K in a few ps. VASP, in r²SCAN+rVV10 without spin, then relaxed each glass's atoms and volume at 0 K. Springs kept the hot anions from pairing. So fast a quench leaves more disorder than a real glass has, and the composition may really crystallise or unmix.", "cell": "Number 6 of 6. One cell's values scatter about the glass's.", "atoms_in_the_cell": {"O": 67, "Ta": 18, "Zr": 11}, "structure": {"method": "A learned potential's quench, last relaxed in r²SCAN+rVV10 by our DFT code.", "cubic_cell_side_angstrom": 10.93, "positions_angstrom": {"O": [[4.75, 1.21, 2.41], [0.27, 8.48, 8.96], [2.67, 8.28, 3.66], [10.65, 10.74, 7.4], [1.31, 10.71, 9.8], [2.43, 2.73, 3.08], [10.84, 9.38, 5.02], [1.91, 1.56, 7.63], [2.37, 5.0, 6.46], [5.04, 7.55, 7.01], [6.2, 1.97, 8.22], [10.32, 9.27, 0.91], [7.39, 7.02, 1.19], [3.75, 9.14, 9.42], [5.89, 8.38, 4.48], [10.15, 1.62, 5.3], [2.15, 7.31, 0.78], [1.04, 10.5, 2.98], [8.51, 6.01, 9.48], [6.19, 10.29, 9.63], [7.73, 0.39, 6.16], [1.93, 9.55, 6.82], [2.01, 1.0, 4.81], [4.96, 7.36, 2.1], [6.99, 4.42, 1.47], [7.58, 2.34, 2.87], [9.04, 4.23, 3.94], [9.47, 7.77, 7.45], [8.88, 10.04, 9.27], [1.47, 1.93, 0.87], [4.53, 10.32, 7.27], [9.76, 5.51, 1.85], [6.04, 7.39, 9.67], [0.44, 3.45, 6.68], [4.94, 3.45, 3.58], [6.2, 4.98, 6.35], [6.95, 10.83, 3.89], [8.43, 8.54, 3.28], [4.15, 3.5, 7.96], [3.57, 2.97, 5.51], [0.83, 7.24, 6.21], [3.96, 0.98, 9.88], [7.2, 6.22, 4.43], [0.78, 4.36, 0.46], [2.81, 3.62, 10.04], [0.52, 5.48, 8.33], [9.08, 3.49, 0.11], [0.29, 2.72, 9.1], [3.61, 9.87, 1.28], [9.97, 0.83, 10.87], [10.33, 2.67, 2.17], [4.02, 10.5, 4.46], [10.71, 6.78, 10.78], [9.03, 1.81, 8.03], [6.11, 1.81, 0.33], [0.27, 7.43, 2.79], [0.83, 4.94, 4.37], [4.37, 3.58, 0.95], [6.43, 9.68, 1.46], [6.86, 9.43, 7.33], [9.52, 0.34, 3.31], [5.38, 1.34, 5.38], [4.11, 6.05, 4.55], [6.01, 4.58, 9.91], [7.49, 2.9, 5.54], [9.43, 5.31, 6.44], [2.31, 5.16, 2.25]], "Ta": [[5.55, 6.68, 5.45], [10.67, 1.72, 7.23], [6.76, 8.24, 2.51], [2.43, 3.54, 1.09], [6.98, 6.03, 10.52], [10.9, 8.88, 6.87], [3.84, 1.52, 4.15], [5.36, 8.85, 8.53], [5.86, 2.86, 2.05], [10.71, 2.52, 10.89], [3.32, 8.19, 1.93], [8.17, 1.16, 4.43], [8.04, 4.75, 5.36], [10.25, 6.73, 8.98], [0.48, 5.4, 6.12], [0.65, 6.2, 1.45], [10.53, 10.02, 10.18], [8.84, 3.94, 1.99]], "Zr": [[2.8, 10.77, 8.47], [5.53, 2.96, 6.58], [10.25, 9.21, 2.93], [2.1, 9.83, 4.79], [2.84, 4.5, 4.35], [5.12, 10.92, 0.39], [7.6, 0.28, 8.27], [0.43, 1.41, 3.46], [2.09, 3.58, 8.06], [4.85, 2.9, 9.8], [5.91, 10.21, 5.61]]}}, "density": {"method": "The volume that VASP's r²SCAN+rVV10 gave after the learned potential's quench.", "known_error": "It was 4% from the measured density (root mean square) in 45 oxide glasses and dense films.", "g_per_cm3": 6.78}, "thermal_conductivity": {"method": "Calculated by the harmonic theory of Allen and Feldman, in r²SCAN+rVV10 without spin, by our plane-wave PAW DFT code. That relaxed the cell's atoms again at its volume, to 0.003 eV/Å, and found its force constants by perturbation theory, at 500 eV and Γ. They were interpolated to 4×4×4 wavevectors, with the long-ranged forces of the Born charges. A mode's diffusivity sums its couplings to the others by the heat flux, and we gave that sum's delta function a Gaussian's standard deviation of 1.2 meV, which is four spacings of the lower half of the modes. The modes have Bose–Einstein statistics, and the structure is frozen at every temperature. Anharmonicity, the long free paths of sound waves, any electrons' heat and a film's interfaces are left out.", "known_error": "It usually reads low, and it failed its check on films. For about 55 bulk oxide glasses at room temperature, it gave a median 0.8 of the measured value, and 0.65 to 1.1 for eight in ten. About a quarter of those were measured as diffusivities, which we multiplied by our own heat capacities. For 19 oxide and nitride films the median was 0.8 too, but that range was 0.5 to 1.6, and it predicted the changes between one laboratory's films no better than assuming none. In–Zn and In–Ga–Zn oxides read 0.45 to 0.75, and no oxide of Hf or Zr could be checked. Other temperatures are nearly unchecked, and the cold values can be much lower still, as Si₃N₄'s was at 100 K.", "cautions": ["Some of these results are doubtful; see the notes after them."], "at_300_k_w_per_m_k": 0.715, "along_x_y_and_z_at_300_k_w_per_m_k": [0.714, 0.712, 0.718], "by_temperature_w_per_m_k": {"100 K": 0.358, "150 K": 0.492, "200 K": 0.59, "250 K": 0.662, "300 K": 0.715, "400 K": 0.783, "500 K": 0.823, "600 K": 0.847}, "notes_on_the_results": {"cautions": ["In this cell, some interpolated modes away from Γ are imaginary, and are left out."]}}, "dielectric_response": {"method": "Perturbation theory in r²SCAN+rVV10 by our DFT code, on a shifted 2×2×2 mesh, with the ions' part from the harmonic modes at Γ. One soft mode can dominate that part in a cell.", "known_error": "These weren't themselves checked against measurements. In 356 oxide cells both constants were a median 2% above those of a method in VASP, whose static constant erred by about 25% against measured oxides. That one was 1.6 to 1.8 times too high for five of nine films with much La or Zr, and only 0.4 to 0.6 of the four highest measured constants, those of Nb₂O₅, SrTa₂O₆, LaLuO₃ and a bismuth borate.", "electronic_dielectric_constant": 4.31, "static_dielectric_constant": 19.4, "mean_born_charges_e": {"O": -2.47, "Ta": 5.95, "Zr": 5.33}}, "run_times": ["r²SCAN+rVV10 relaxation, perturbation theory with a field and Allen–Feldman sums in our DFT code (96 atoms): 559 s on 16 vCPUs (AMD EPYC)."]}